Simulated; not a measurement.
{"formula": "La2RhCuGe2", "space_group": "P-6m2", "property": "orbital make-up of the electronic states", "method": {"name": "r²SCAN, with Löwdin's projections of the states", "program": "our DFT code", "known_error": "In our tests on 61 crystals, our DFT code and VASP agreed within 0.05 eV on a centre and 1 point on a share nine times in ten, but another choice of orbitals often changes a share by 10 to 60% of itself, and typically moves a centre by 0.1 eV, or by 0.3 for an early metal's d and 0.7 for a metal's p."}, "notes": ["Our DFT code projects the states on free atoms' orbitals, made orthogonal by Löwdin's method, and our own script averages over energy, so counts and shares are approximate.", "A shell's centre is the mean energy of the middle 80% of its filled states, over all its element's atoms, and its marks are the means around their 10% and 90% points. Its count includes its share of the bonds, so a formally empty shell has one too.", "Energies are from the Fermi level, and states are counted down to −12 eV, or −17 for La 5d, Ge 4s and Ge 4p. A shell may have gaps between its marks, so its centre is a mean and needn't be a level. Weight in a distant band can pull a mark far out, and the centre too.", "Densities of states are of both spins, and are converged to about 5%, except beside narrow peaks and in dips. Those at the Fermi level are averaged over about 0.1 eV, so beside a steep edge they take in its tail.", "The rest of the states lies in shells that aren't named, such as most elements' outer s, or in no orbital, as between the atoms. Most metals' empty p shells aren't projected on, so their neighbours' counts and shares take in part of that weight.", "The d shell of La is wide enough to take in part of the neighbours' states, so its weight in the filled states and at the Fermi level can be too high.", "The f shell of La is empty in the free atom, so its count is mixed in from other states, and its weight in the filled states and at the Fermi level depends much on the projection."], "values": {"filled_shells": {"La 5d": {"electrons_per_atom": 2.0, "centre_eV": -2.2, "lower_mark_eV": -6.9, "upper_mark_eV": -0.3}, "La 4f": {"electrons_per_atom": 0.2, "centre_eV": -1.46, "lower_mark_eV": -4.2, "upper_mark_eV": -0.2}, "Rh 4d": {"electrons_per_atom": 8.4, "centre_eV": -2.41, "lower_mark_eV": -3.8, "upper_mark_eV": -0.9}, "Cu 3d": {"electrons_per_atom": 9.7, "centre_eV": -3.03, "lower_mark_eV": -3.6, "upper_mark_eV": -2.3}, "Ge 4s": {"electrons_per_atom": 1.4, "centre_eV": -8.49, "lower_mark_eV": -9.0, "upper_mark_eV": -5.2}, "Ge 4p": {"electrons_per_atom": 3.1, "centre_eV": -2.25, "lower_mark_eV": -4.2, "upper_mark_eV": -0.3}}, "states_at_the_fermi_level_per_eV_per_atom": 0.81, "mean_states_per_eV_per_atom_in_ranges_from_the_fermi_level": {"−1.5 to 0 eV": 0.75, "−0.3 to 0 eV": 0.87, "0 to 0.3 eV": 0.58, "0 to 1.5 eV": 0.61}, "shares_at_the_fermi_level_percent": {"Ge 4p": 33, "La 5d": 33, "Rh 4d": 19, "La 4f": 4, "Cu 3d": 3, "Ge 4s": 1, "the rest": 7}, "states_at_the_fermi_level_per_eV_per_atom_of_its_element": {"La 5d": 0.8, "La 4f": 0.094, "Rh 4d": 0.94, "Cu 3d": 0.15, "Ge 4s": 0.018, "Ge 4p": 0.81}}, "structure": {"cell": {"a": 4.245, "c": 8.6}, "sites": [["La", "2g", 0, 0, 0.247], ["Rh", "1c", "1/3", "2/3", 0], ["Cu", "1f", "2/3", "1/3", 0.5], ["Ge", "1d", "1/3", "2/3", 0.5], ["Ge", "1e", "2/3", "1/3", 0]], "relaxed_in": "r²SCAN", "starting_structure": "a calculated one from the Open Quantum Materials Database"}, "ground_state": {"method": "r²SCAN", "program": "our DFT code", "energy_above_hull_meV_per_atom": 38, "magnetic_order": "none"}, "notes_on_the_results": {"notes": ["Within 1.5 eV of the Fermi level the density of states, per eV and atom and averaged over about 0.1 eV, is highest (0.98) at +0.70 eV. It stays above half of that from +0.53 to +1.38 eV. Within 1.5 eV of the Fermi level it is lowest (0.24) at +0.40 eV."]}, "run_times": {"this_property": ["Our DFT code, r²SCAN single point with density of states (6 atoms, 400 k-points, 2,592-point k-mesh for the density of states): 52 s on 4 vCPUs (AMD EPYC)."]}}